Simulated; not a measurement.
{"formula": "K2LiBO3", "space_group": "C2", "property": "lattice thermal conductivity", "of": {"temperature_K": 600}, "method": {"name": "the phonons' Boltzmann equation with three-phonon, four-phonon and isotope scattering, and wave-like tunnelling between branches, on forces from r²SCAN", "program": "The DFT code, phono3py 4.13 and FourPhonon 1.3, with our own scripts for the force constants", "known_error": "In our tests near 300 K, some in PBEsol, crystals that were too anharmonic for this method or had imaginary modes came out at 0.3 to 4 times the measured value."}, "notes": ["An element's sites are numbered in the order in which the structure lists them.", "Wavevectors q are in the reciprocal axes of the conventional cell.", "The remaining notes are on the crystal's structure and ground state.", "The gap in r²SCAN is typically 20 to 30% too narrow, by our tests."], "caution": "Some of these results are doubtful; see the notes after them.", "values": {"conductivity_W_per_m_K": null}, "structure": {"cell": {"a": 8.718, "b": 6.062, "c": 7.329, "beta": 102.9}, "sites": [["K", "2a", 0, 0, 0], ["K", "2b", 0, 0.1625, 0.5], ["K", "4c", 0.1741, 0.6646, 0.6764], ["Li", "4c", 0.1354, 0.4066, 0.9687], ["B", "4c", 0.1477, 0.6389, 0.2166], ["O", "4c", 0.0674, 0.4374, 0.2116], ["O", "4c", 0.13, 0.8072, 0.3351], ["O", "4c", 0.2409, 0.6661, 0.0856]], "relaxed_in": "r²SCAN", "starting_structure": "a measured one from the Crystallography Open Database"}, "ground_state": {"method": "r²SCAN", "program": "dft", "energy_above_hull_meV_per_atom": 0, "magnetic_order": "none"}, "notes_on_the_results": {"notes": ["The conductivity isn't settled, since at 600 K the calculated widths of its phonons are on average 15.2% of their frequencies, counting none as over 100%, and we trust this perturbation theory only up to 8%. Without four-phonon scattering, whose calculated rates are unsure once they are so high, the mean width would be 8.2%. The fitted force constants give no imaginary phonon.", "The solution itself came to 0.78 W/(m K), as a mean over directions. That and the figures below may be far off, and count as no values. In our tests, crystals that were too anharmonic mostly came out at 0.4 to 0.9 times their measured conductivities, but CuI at 4 times. The force constants were fitted to the forces in 142 randomly displaced supercells, with Born charges found by perturbation theory with r²SCAN.", "By direction, the solution came to 0.88 W/(m K) along a, 0.77 along b and 0.78 along c, and its principal values are 0.60, 0.77 and 0.98. The lowest lies 31° from the normal to a and b.", "The heat capacity is 2.73 MJ/(m³ K). In displacements as large as classical thermal motion's, the cubic forces are 24% of the harmonic ones. The strongest bonds set that figure, which says little of a loosely held atom. Over all the modes, most of which carry little heat, the phonons' widths are on average 15.2% of their frequencies, and would be 8.2% without four-phonon scattering. Four-phonon collisions make 37% of the scattering of those that carry the heat.", "Half of the heat is carried by phonons below 55 cm⁻¹, and nine tenths below 222, in a spectrum that reaches 1332 and whose widest gap runs from 896 to 1147. Half is carried by free paths of over 1.6 nm, in modes that hold 0.66% of the heat capacity. Half is carried by phonons that are faster than 2.4 km/s, and half by those that live longer than 0.57 ps. These medians follow whichever modes still carry the heat, so more scattering can raise them.", "By frequency, in steps of 50 cm⁻¹ from zero, the shares of the heat are 46, 25, 11, 5, 4, 2, 0, 0, 1 and 1%, with 4% above 500. By branch, counted from the lowest at each wavevector, the first 6 carry 17, 28, 17, 6, 3 and 2%, and the other 36 together 27%.", "These are the 8 modes with the largest shares of the heat on this mesh of 630 wavevectors, each with its number of equivalent wavevectors, its frequency, speed and lifetime, and their joint share: branch 2 at q = (0, 0, 1/7), ×2, 21 cm⁻¹, 3.0 km/s, 6.3 ps, 3.1%; branch 2 at q = (0, 1/9, 1/7), ×4, 30 cm⁻¹, 3.1 km/s, 3.4 ps, 3.0%; branch 2 at q = (0, 1/9, 0), ×2, 21 cm⁻¹, 3.4 km/s, 5.4 ps, 3.0%; branch 2 at q = (1/5, 0, 0), ×2, 28 cm⁻¹, 3.4 km/s, 3.7 ps, 2.8%; branch 3 at q = (1/5, 0, 0), ×2, 43 cm⁻¹, 5.3 km/s, 1.5 ps, 2.8%; branch 1 at q = (0, 1/9, 1/7), ×4, 24 cm⁻¹, 2.8 km/s, 3.5 ps, 2.5%; branch 1 at q = (1/5, 0, 0), ×2, 23 cm⁻¹, 2.8 km/s, 4.5 ps, 2.3%; branch 3 at q = (0, 1/9, 0), ×2, 33 cm⁻¹, 5.2 km/s, 1.8 ps, 2.3%. The modes nearest Γ also stand for the longer waves that the mesh misses, so their shares, and those of the lowest frequencies, depend on the mesh. The four-phonon rates are sampled at random, so the lifetime and share of a mode that is scattered mostly that way can be far off.", "It would be 21% higher without four-phonon scattering, 1% higher with one isotope of each element, and the same by relaxation times, which treat every collision as resisting the flow. Tunnelling between modes gives 71% of it, or 0.56 W/(m K), which is left out of the shares of the heat above. Our own correction for the longest sound waves, which phono3py's mesh samples poorly, gives 4% of the conductivity. In grains of 100 nm, whose walls scatter every phonon, it is 0.77 W/(m K), or 99% as much. That includes 0.56 W/(m K) of tunnelling, which was calculated again with the walls' scattering added to the modes' widths. Of the heat in those grains, tunnelling aside, half is carried below 58 cm⁻¹ and nine tenths below 226, and the lowest three branches carry 59%. With tunnelling, the conductivity within such a grain is 0.87 W/(m K) along a, 0.76 along b and 0.77 along c. Tunnelling isn't calculated again for the mean values without four-phonon scattering and with one isotope of each element, but is held at 0.56 W/(m K).", "By the fitted force constants, the lowest optical mode at Γ is 71 cm⁻¹, with 89% of its kinetic energy on K (72% on K2 and 13% on K3); and the lowest mode of the waves that double the cell, at the zone-boundary point q = (1, 0, 0), is 40 cm⁻¹, with 83% of its kinetic energy on K (61% on K2 and 15% on K1) and 15% on O. A mode can be low because its atoms are heavy, so these shares needn't show which atom is held most loosely.", "At 600 K its phonons are strongly damped. Heat then also shifts their frequencies, which is left out, and can change the value by a third or more.", "A separate calculation of its harmonic spectrum, by frozen waves, found no imaginary mode at its own wavevectors."]}, "run_times": {"this_property": ["Drawing of randomly displaced supercells: 4 s on 4 vCPUs (AMD EPYC).", "r²SCAN single point, 86 runs: from 6 s (42 atoms, 12 k-points) to 15 s (70 atoms, 2×2×2 k-mesh) on 16 vCPUs (AMD EPYC), summing to 12 min.", "r²SCAN single point, 60 runs: from 9 s (42 atoms, 4 k-points) to 18 s (42 atoms, 2×2×2 k-mesh) on 4 vCPUs (AMD EPYC), summing to 14 min.", "r²SCAN DFPT permittivity and Born charges with their ground state (14 atoms, 48 k-points, further k-points of its own for the field's response): 12 s on 16 vCPUs (AMD EPYC).", "phono3py and FourPhonon, phonon Boltzmann transport with three-phonon scattering and randomly sampled four-phonon processes, after a fit of force constants to given forces (14 atoms, 630 three-phonon q-points): 12 min on 16 vCPUs (AMD EPYC).", "Together these used 7.4 vCPU-hours."]}}